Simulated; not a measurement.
{"formula": "Fe5Co4", "space_group": "I4/mmm", "property": "magnetic ground state among collinear orders", "method": {"name": "r²SCAN", "program": "dft", "known_error": "On metals of V to Ni other than oxides and halides in our tests, it told rightly whether a magnet has a net moment or is an antiferromagnet in 82 of 96, made strong magnets' net moments 14% too large on average, and gave moments to 13 of 22 that have no magnetic order. Its competing phases and elements may have used one too. Put on one zero, their energies agreed within 0.13 meV per atom in nine of ten, but about one magnetic run in fifty ended in another state."}, "notes": ["The moments are spins alone, and a site's is that within a sphere whose radius is about 0.4 of its atom's shortest bond.", "A label such as Fe1 counts that element's sites, in the structure's order.", "Moments that are too large can reverse the polarisation's sign, as they do in iron.", "r²SCAN puts the magnetic metals Cr, Fe and Co too low in energy beside many of their compounds, so one that has been made can seem unstable, most of all where that element is among its competing phases.", "In our tests r²SCAN made most magnetic metals' net moments too large, a few by over half. A weak moment can be several times too large, and even a large one may not be real."], "caution": "Some of these results are doubtful; see the notes after them.", "values": {"magnetic_order": "ferromagnetic", "kind_of_order_is_decided_in_this_method": true, "net_moment_μB_per_formula_unit": 21.49, "magnetisation_T": 2.44, "site_moments_μB": {"Fe1": 3.02, "Fe2": 2.91, "Co": 1.99}, "spin_polarisation_at_fermi_level_percent": -40, "list_of_orders": [{"order": "parallel spins", "energy_meV_per_magnetic_atom": 0}, {"order": "spins opposed in none of the Co–Fe2 pairs at 2.44 Å, none of the Co–Co pairs at 2.45 Å, all of the Co–Fe1 pairs at 2.46 Å and all of the Fe1–Fe2 pairs at 2.81 Å", "energy_meV_per_magnetic_atom": 217}, {"order": "spins opposed in none of the Co–Fe2 pairs at 2.44 Å, all of the Co–Co pairs at 2.45 Å, none of the Co–Fe1 pairs at 2.46 Å and none of the Fe1–Fe2 pairs at 2.81 Å", "energy_meV_per_magnetic_atom": 256}, {"order": "spins opposed in all of the Co–Fe2 pairs at 2.44 Å, none of the Co–Co pairs at 2.45 Å, none of the Co–Fe1 pairs at 2.46 Å and all of the Fe1–Fe2 pairs at 2.81 Å (1.5 μB on Co)", "energy_meV_per_magnetic_atom": 419}]}, "structure": {"cell": {"a": 8.523, "c": 2.825}, "sites": [["Fe", "2a", 0, 0, 0], ["Fe", "8i", 0.3302, 0, 0], ["Co", "8h", 0.3333, 0.3333, 0]], "relaxed_in": "r²SCAN", "starting_structure": "a calculated one from the Alexandria database"}, "ground_state": {"method": "r²SCAN", "program": "dft", "energy_above_hull_meV_per_atom": 53}, "notes_on_the_results": {"notes": ["By their coarse meshes of k-points, the list's energies can be several meV off.", "The polarisation is averaged over about 0.1 eV, and is negative since it favours the minority spin.", "This is the lowest state found from 12 collinear starts. The list's distances and energies, per Fe or Co atom, are from rougher runs with fewer k-points, on the structure relaxed from parallel spins. With the two compared states relaxed and with the full k-points, the best other state lies 207 meV per Fe or Co atom higher. The list leaves out further states, from +383 up."]}}